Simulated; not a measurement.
{"molecule": "ZrCl4(NMe3)", "what": "The cross section and rate for the ionisation of tetrachloro(trimethylamine)zirconium by electrons, with its polarisability, in the gas", "formula": "C3H9Cl4NZr", "ligands": {"NMe3": "trimethylamine"}, "about": "Each species is calculated as one molecule in vacuum, in its lowest form found. Molecules are chosen to fill series, and some have never been made.", "series": ["The ions of MCl4(NMe3), in the gas", "The ions of ZrCl4L (L neutral), in the gas"], "method": {"structure": "The lowest form found of the neutral, a singlet, from starts that the learned potential OrbMol-v2 proposed. It was relaxed in ωB97X-D3(BJ), in PySCF.", "cross_section": "The binary-encounter-Bethe (BEB) model of Kim and Rudd (Phys. Rev. A 50, 3954), a formula with no fitted constant, on the binding and kinetic energies of Hartree–Fock orbitals from PySCF 2.15.1. Those are in def2-TZVP. The level with the largest share (90%) of the orbital that ωB97X-D3(BJ)'s ion lacks is moved to ωB97M-V's vertical ionisation energy, as is any that lies above that, and the others keep Hartree–Fock's energies, which are often too deep. The rates depend strongly on those levels, so they're rougher than the peak. It's the total over all the ions that a collision gives, but leaves out excitation followed by autoionisation. Orbitals of like energies are listed together. Atoms beyond Ne have that basis uncontracted, and SBKJC core potentials, after Huo and Kim (Chem. Phys. Lett. 319, 576). Ionisation from those cores is left out.", "on_G₀W₀'s_levels": "The same sum, on ωB97X-D3(BJ)'s orbitals in that basis, with their binding energies from PySCF's G₀W₀ (density-fitted, by analytic continuation), and with no level moved. Each estimates a band of the photoelectron spectrum, without spin–orbit coupling, though beyond about 20 eV a real band often breaks up into satellites. Levels that DFT puts deeper than 40 eV only keep DFT's energies, and are marked so. A level's make-up is Löwdin's, in the free atoms' orbitals.", "dipole_and_polarisability": "ωB97M-V without its VV10 term, in PySCF, with all electrons in x2c-TZVPPall and diffuse functions. The polarisability is the electronic part alone, from the dipole in small static fields."}, "checks_against_measurements": ["On 1 measured peak cross section of a transition metal's compound, BEB on Hartree–Fock's levels is off by 0.30 Å² (2.0%), but that is too few to judge. BEB on G₀W₀'s levels is off by 9.7%.", "The rates, and the cross sections away from the peak, aren't checked.", "On 23 measured first photoelectron bands of transition metals' compounds (mostly closed shells), G₀W₀ is off by a mean of 0.25 eV (2.6%) and at most 0.7 eV, which passes the limit of 5% that was set beforehand. Their deeper levels aren't checked.", "On 16 measured polarisabilities (of hydrides, halides, three metallocenes and OsO4), ωB97M-V is off by a mean of 0.31 Å³ (3.6%), which passes the limit of 6% that was set beforehand, as do its trends. It had no case like this one, so this counts as unchecked."], "vertical_ionisation_energy_eV": {"ωB97M-V": 10.64, "PBE0-D3(BJ)": 10.21, "r²SCAN-D4": 9.87, "B2GP-PLYP-D3(BJ)": 10.57}, "Hartree–Fock_orbitals_[binding_eV,kinetic_eV,electrons]": [[11.8, 24.4, 4], [12.1, 36.0, 2, "moved to the ionisation energy"], [12.5, 23.6, 2], [12.9, 26.7, 2], [13.0, 23.4, 4], [13.4, 22.5, 4], [14.0, 26.4, 6], [14.4, 23.8, 2], [15.0, 34.6, 4], [15.3, 29.2, 2], [16.2, 27.7, 4], [18.4, 30.6, 4], [19.3, 26.9, 2], [23.4, 38.6, 2], [27.0, 36.7, 4], [28.9, 16.3, 6], [29.4, 14.8, 2], [35.0, 46.3, 2], [43.8, 40.5, 6], [71.2, 27.9, 2], [307.1, 435.9, 6], [425.5, 602.0, 2]], "BEB_cross_section_Å²": {"12 eV": 0.178, "15 eV": 2.33, "20 eV": 8.25, "30 eV": 16.6, "50 eV": 23.7, "70 eV": 25.3, "100 eV": 24.6, "200 eV": 19.5, "500 eV": 11.4, "1000 eV": 6.89}, "its_peak": {"eV": 75, "Å²": 25.3}, "BEB_rate_coefficient_for_Maxwellian_electrons_m³_per_s": {"kT = 2 eV": {"value": 3.2e-16, "with_the_methods'_highest_and_lowest_ionisation_energies": [3.2e-16, 3.7e-16]}, "kT = 3 eV": {"value": 3.5e-15, "with_the_methods'_highest_and_lowest_ionisation_energies": [3.5e-15, 3.7e-15]}, "kT = 5 eV": {"value": 2.8e-14, "with_the_methods'_highest_and_lowest_ionisation_energies": [2.8e-14, 2.9e-14]}, "kT = 10 eV": {"value": 1.6e-13, "with_the_methods'_highest_and_lowest_ionisation_energies": [1.6e-13, 1.7e-13]}}, "on_G₀W₀'s_levels": {"G₀W₀_levels_[binding_eV,kinetic_eV,electrons,make-up]": [[11.0, 24.8, 4, "98% Cl 3p"], [11.0, 38.7, 2, "41% N 2p, 35% Cl 3p"], [11.6, 24.0, 2, "98% Cl 3p"], [12.0, 24.6, 6, "89% Cl 3p"], [12.4, 23.1, 4, "77% Cl 3p"], [12.8, 26.6, 6, "74% Cl 3p"], [13.3, 24.2, 2, "85% Cl 3p"], [14.0, 34.6, 4, "45% C 2p, 26% H 1s"], [14.3, 29.8, 2, "56% C 2p, 40% H 1s"], [15.1, 28.2, 4, "59% C 2p, 33% H 1s"], [17.0, 31.6, 4, "48% C 2p, 23% H 1s"], [17.5, 26.8, 2, "47% C 2p, 24% N 2p"], [21.0, 39.5, 2, "35% H 1s, 24% C 2s"], [23.9, 37.7, 4, "46% C 2s, 29% H 1s"], [24.0, 16.3, 6, "90% Cl 3s"], [24.4, 14.9, 2, "85% Cl 3s"], [29.9, 47.0, 2, "43% N 2s, 25% C 2s"], [38.4, 40.4, 6, "97% Zr 4p"], [62.6, 27.9, 2, "98% Zr 4s", "DFT's"], [281.0, 435.5, 6, "99% C 1s", "DFT's"], [394.3, 601.5, 2, "100% N 1s", "DFT's"]], "BEB_cross_section_Å²": {"12 eV": 0.39, "15 eV": 3.93, "20 eV": 10.8, "30 eV": 20.3, "50 eV": 27.8, "70 eV": 29.1, "100 eV": 28.1, "200 eV": 21.9, "500 eV": 12.7, "1000 eV": 7.63}, "its_peak": {"eV": 71, "Å²": 29.1}, "BEB_rate_coefficient_for_Maxwellian_electrons_m³_per_s": {"kT = 2 eV": 5.2e-16, "kT = 3 eV": 5.1e-15, "kT = 5 eV": 3.7e-14, "kT = 10 eV": 2e-13}, "agreement": "Its first level, at 10.97 eV, is 3% above ωB97M-V's vertical ionisation energy without its spin–orbit shift. Its peak is 15% above that on Hartree–Fock's levels, and its rate at kT = 3 eV is 46% above theirs."}, "in_ωB97M-V": {"dipole_moment_D": 6.0, "mean_polarisability_Å³": 21.2}, "atoms_in_ωB97X-D3(BJ)_Å": "Zr 0.000 0.000 0.000; Cl -0.870 -1.006 1.939; Cl 1.747 1.128 1.077; Cl 1.365 -1.272 -1.431; Cl -1.049 1.926 -0.848; C -1.834 -0.900 -2.582; N -1.846 -1.189 -1.131; C -3.150 -0.761 -0.577; C -1.711 -2.651 -0.941; H -0.878 -1.221 -3.015; H -2.657 -1.441 -3.083; H -1.960 0.177 -2.746; H -3.972 -1.289 -1.091; H -3.274 0.320 -0.718; H -3.190 -0.991 0.495; H -1.728 -2.887 0.131; H -0.761 -2.993 -1.370; H -2.544 -3.176 -1.440", "run_times": ["ωB97X-D3(BJ) relaxations of a neutral species, with its vibrations, and its single points in four functionals and with spin–orbit coupling, and its ions at that structure, its Hartree–Fock orbitals and its dipole in small fields, in PySCF (18 atoms): 1,475 s on 16 vCPUs (AMD EPYC).", "ωB97X-D3(BJ) single points of a neutral and its cation, with the neutral's Hartree–Fock orbitals and G0W0 levels, in PySCF (18 atoms): 412 s on 16 vCPUs (Intel Xeon)."]}